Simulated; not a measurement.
{"property": "adsorption energy", "adsorbate": "CF2", "adsorbate_name": "difluorocarbene", "adsorbate_formula": "CF2", "surface": "bare Pt(111)", "series": ["Adsorption of CF2 on the close-packed faces of bare metals, changing the metal"], "definition": "The energy of the slab with one adsorbate, less those of the relaxed clean slab and the free adsorbate, so that a negative one means binding. It has no zero-point, thermal or spin–orbit term.", "method": "Plane-wave PAW DFT, with a dipole correction and Gaussian smearing of 0.2 eV, extrapolated to none. r²SCAN+rVV10 relaxed the slabs at a cutoff of 570 eV with a Γ-centred 3×3 mesh. rev-vdW-DF2 and vdW-DF2 each relaxed the lowest structure and its references again, with no search of its own (so a looser form may be lower in it) and with the slab scaled to its own lattice, at 510 eV (570 for vdW-DF2). The free adsorbate is in a box, at Γ with 0.01 eV of smearing. The DFT code's cutoffs are the middle of a smooth edge, and its single points have its search for lower electronic states. The slab's runs have no spin.", "slab": "The slab was cut from the bulk crystal, with 4 atomic layers. The lowest 2 are held at the bulk's places. Its cell has 64 Pt, and one adsorbate on one side, which is 0.94 per nm².", "search": "The learned potential PET-MAD with D3 and another learned potential proposed poses from 208 starts and 24 further moves. DFT took a few steps in 9 trials, and went on to relax 2. The search was for the whole molecule, and didn't look for its reactions, whose products may lie much lower. Starts were put in contact, so a barrier may lie between the gas and a structure here.", "known_errors": "Against 21 measured energies of atoms, CH₃, CO and NO on late transition metals, most at a higher coverage than ours, r²SCAN+rVV10 failed our check. It missed them by 0.55 eV on average (23% of their mean), always binding too strongly, and changes between like cases by 0.14 eV (38%). The other methods' errors in the energies were 20% in rev-vdW-DF2, 8% in vdW-DF2 and 8% in RPBE. For CO and NO alone r²SCAN+rVV10's error was 51%, and it put CO on another site on 4 of 5 metals where it is measured on top. None of those adsorbates had F. Against the RPA on its own structures, on Cu, Ru, Mo and TiN, r²SCAN+rVV10 bound molecules more strongly by 0.42 eV on average (44%, in 38 cases), and atoms and radicals by 0.45 eV (12%, in 17). rev-vdW-DF2 did so by 21% and 13%. In 70 random cases, two searches that were at least as thorough as this one differed by over 0.05 eV in five (by up to 1.2 eV, or about 50%), and in a sixth only one of them found a minimum with the molecule whole. So a lower structure is missed in a few per cent or more. In 25 cases, 1.3 to 2 times the area moved the energy by 0.02 eV on average (1%), and 0.19 at most. On ten metallic faces two more held layers moved CO's and O's energies by 0.06 eV on average (2%), and by 0.13 at most.", "notes": ["The energies here count from the unsheared slab, with the crystal's own stacking."], "adsorption_energy_eV": {"r²SCAN+rVV10": -3.04, "rev-vdW-DF2": -2.7, "vdW-DF2": -2.16}, "agreement": "The 3 functionals agree on the sign. They span 0.88 eV, or 29% of r²SCAN+rVV10's value.", "in_r²SCAN+rVV10": {"geometry": {"about": "A bond here is a distance within 0.4 Å of the sum of two covalent radii, or 0.3 Å with H.", "binding": "Its C is bonded to 2 Pt of the surface.", "bonds_to_the_surface": {"adsorbate C (which had bonds to 2 F) to surface Pt": {"ang": [2.03, 2.03], "bond_index_ICOBI": [0.66, 0.66]}}, "height_of_its_lowest_C_over_the_outermost_Pt_ang": 1.68, "its_most_changed_bonds_free_and_adsorbed_ang": {"C–F": [[1.305, 1.341], [1.305, 1.34]]}, "angles_free_and_adsorbed_deg": {"at its bonded C": [[104.5], [105.0]]}, "largest_move_in_the_slab_but_for_H_ang": {"Pt": 0.21}, "shortest_distance_to_its_periodic_images_ang": 9.32}, "parts_of_the_energy_eV": {"straining_the_slab": 0.28, "straining_the_adsorbate": 0.06, "joining_the_two_in_those_shapes": -3.38}, "rVV10's_term_within_the_whole_eV": -0.23, "bader_charges_e": {"net_on_the_adsorbate's_atoms": -0.15, "at_its_closest_bonds_before_and_after": {"adsorbate C (which had bonds to 2 F)": [1.37, 1.17], "surface Pt": [-0.05, 0.06]}}, "dipole_of_the_free_adsorbate_debye": 0.68, "work_function_clean_and_covered_eV": [5.82, 5.85], "d_band_centre_of_the_clean_site_from_the_fermi_level_eV": {"Pt": -2.36}, "vibrations": {"about": "Harmonic and unscaled. The slab is fixed. Modes against the surface are rough, and those under 100 cm⁻¹ aren't listed.", "free_per_cm": [1214, 1086, 669], "adsorbed_per_cm": [1075, 1048, 634, 525, 300, 292, 170, 168], "change_of_zero_point_energy_on_adsorption_eV": 0.08}, "other_relaxed_structures": [{"binding": "Its C is bonded to 1 Pt of the surface.", "closest_bonds": ["adsorbate C (which had bonds to 2 F) to surface Pt, 1.86 Å"], "energy_from_the_same_zero_eV": -2.65}], "structure": {"about": "In Å, from the slab's nearest atom, with z along the outward normal.", "cell_ang": [[11.102, 0.0, 0.0], [-5.551, 9.615, 0.0], [0.0, 0.0, 24.0]], "adsorbate": ["C -1.37 -0.04 1.50", "F -1.37 1.01 2.33", "F -1.37 -1.12 2.29"], "nearest_atoms_of_the_slab": ["Pt 0.00 0.00 0.00", "Pt -2.74 0.00 0.00", "Pt -1.37 -2.51 -0.26", "Pt -1.37 2.47 -0.25", "Pt -4.15 -2.43 -0.20", "Pt 1.41 -2.43 -0.20", "Pt -4.15 2.40 -0.20", "Pt 1.42 2.40 -0.20", "Pt -1.37 0.77 -2.46", "Pt 2.77 -0.02 -0.19"]}}, "as_the_other_functionals_relaxed_it": {"rev-vdW-DF2": {"lattice_longer_by_percent": 0.7, "bond_from_its_C_to_Pt_ang": 2.04}, "vdW-DF2": {"lattice_longer_by_percent": 4.9, "bond_from_its_C_to_Pt_ang": 2.07}}, "orbital_levels_from_the_vacuum_eV": {"about": "An empty level within 1.2 eV of the vacuum is left out.", "r²SCAN+rVV10": {"free_adsorbate": {"highest_filled": -7.59, "lowest_empty": -3.33}}}, "runs_below": "They are those on the slab with its adsorbate, and any that ran out of memory. The references' had like inputs, and are left out with their warnings. The first steps were stopped after six on purpose, which the DFT code can call a failure.", "run_times": ["relaxations with a learned potential, and not DFT (67 atoms): 24 s on one shared H100.", "search for poses with the learned potential PET-MAD-S 1.6.0 and D3 (67 atoms): 336 s on 16 vCPUs (Intel Xeon).", "r²SCAN+rVV10 first steps from several poses in the DFT code, 3 runs (67 atoms): 604 to 1,756 s each on 8 vCPUs (AMD EPYC).", "r²SCAN+rVV10 forces at displaced structures, for vibrations, in the DFT code (67 atoms): 2,860 s on 8 vCPUs (AMD EPYC).", "r²SCAN+rVV10 single point, 2 runs (67 atoms): 495 to 994 s each on 8 vCPUs (AMD EPYC).", "rev-vdW-DF2 relaxation (67 atoms): 256 s on 8 vCPUs (AMD EPYC).", "rev-vdW-DF2 single point (67 atoms): 149 s on 8 vCPUs (AMD EPYC).", "vdW-DF2 relaxation (67 atoms): 255 s on 8 vCPUs (AMD EPYC).", "vdW-DF2 single point (67 atoms): 163 s on 8 vCPUs (AMD EPYC)."]}